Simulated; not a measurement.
{"material": "amorphous SiO₂/largely crystalline HfO₂ with an oxide layer of 50% Dy and 50% Po", "family": "dipole layers between amorphous silica and largely crystalline hafnia", "design": {"dopant": "Dy", "codopant": "Po", "share": 50}, "added_cations_1e14_per_cm2": {"Dy": 3.63, "Po": 3.63}, "method": "Learned potentials made this structure. NEP89 quenched the two films, and PET-MAD relaxed them, and then, with every mass set to 25 u, melted the middle of the stack at 5000 K, held it at 3200 K for 4.5 ps, cooled it to 1400 K in 9 ps and then to 100 K, and relaxed it. r²SCAN in our DFT code at 500 eV (PAW, Γ point, dipole correction) then relaxed it for up to 12 steps, towards 0.12 eV/Å. Atoms tagged 0 stayed where the potentials put them, and those tagged 2 moved as one body. The undoped stacks' and crystalline oxides' values were calculated beforehand in our DFT code, with the same PAW files. A threshold shift is the vacuum step of a blank, which is the same stack with a layer of HfO₂, less this stack's. The learned potential is poor for open 4f shells, so it melted Y in place of Dy, and only the DFT relaxation tells the two apart. There Dy is trivalent, with its 4f electrons held in the core, so their levels are left out of the gap.", "check_against_measurements": "This method missed its check: for six elements, differences between mean shifts were 0.32 V off, where 0.25 was allowed and predicting no change gives 0.44. That supports a large change's direction, and not its size. The other quantities are unchecked. Measured with Dy alone, in other stacks: about −0.25 V from a 1 nm cap, of which an unknown share reached the interface (Van Elshocht et al., Journal of Vacuum Science and Technology B 27, 209, 2009). No measured shift was compared for Po.", "limits": "There is no silicon channel, gate metal or fixed charge, and the layer was put at the interface by hand. The potentials have no explicit long-range electrostatics. PET-MAD's energies favour large dipoles more than r²SCAN's do, so it probably exaggerates differences between layers. The slab's free faces can set its gap. The melt's height is fixed by an assumed volume for each oxide, which the added thickness mostly repeats.", "note": "This is one small glass. Its step scatters from glass to glass by 0.6 to 1.2 V, depending on the layer, so only the mean of many is a prediction. A state's shares are as our DFT code divides it among the atoms, and another division would give other shares.", "caution": "Some of these results are doubtful; see the notes after them.", "zero_of_the_shifts": "The blank only adds HfO₂ to HfO₂, which should shift nothing, yet its vacuum step lies 0.26 ± 0.05 V from that of the stack with no layer, for an unknown cause. So the zero of these shifts is unsure by about that much, and those from the blank were mostly more negative than the measured ones.", "threshold_shift_of_all_cells_V": {"mean": -0.681, "standard_error": 0.073, "cells": 126, "mean_from_the_stack_with_no_layer": -0.402}, "r2SCAN": {"vacuum_step_hafnia_less_silica_eV": -1.204, "slab_gap_eV": 2.892, "highest_filled_state_shares": {"O": 0.95, "Si": 0.0, "Hf": 0.05, "Po": 0.01, "Dy": 0.0}, "lowest_empty_state_shares": {"O": 0.49, "Si": 0.0, "Hf": 0.08, "Po": 0.4, "Dy": 0.03}, "threshold_shift_V": -0.476, "largest_force_left_eV_per_angstrom": 0.103, "dopants": {"Dy": {"effective_coordination_number": 5.2, "oxygen_bond_angstrom": 2.232, "share_of_its_oxygens_on_Si": 0.41, "share_of_its_oxygens_on_Hf": 0.59}, "Po": {"effective_coordination_number": 4.42, "oxygen_bond_angstrom": 2.159, "share_of_its_oxygens_on_Si": 0.17, "share_of_its_oxygens_on_Hf": 0.78}}, "Si_O_Si_bridges": 42, "oxygens_on_one_Si": 12, "O_O_bonds": 0}, "structure_from_the_learned_potentials": {"cell_angstrom": [10.5, 10.5, 29.0], "elements": "O O Si O O Si O Si Si O O O Si O O O O O O O O O O Si O O O O O Si Si O Si Si O O O O Si O O O O Si Si O Si Si Si O O Si Si O Si O O O Si O O O Si O Si O O Si O O O Si O O Hf O O O Hf O Hf O O O O O O Hf O O Hf O O O O O Hf O Hf O Hf O Hf O Hf Hf O Hf Hf Hf O Hf O O Hf O O Hf O Hf O Hf O O O O O O O O Hf Hf O Hf O O O O Hf O Hf O O O O Po Po Dy O O O O Po O Dy O O O O O O Dy Po O O Dy", "tags": "1011100100000111101111000110011001011110001000101000001011010010000110101212212112111221121111211222112222122221212121221122122111121112222112121111111111111111111111", "positions_angstrom": [[5.966, 5.011, 11.996], [4.267, 9.809, 8.62], [1.732, 2.747, 10.162], [7.094, 3.724, 14.718], [0.241, 2.388, 10.682], [1.011, 0.326, 6.573], [6.202, 9.382, 6.7], [6.848, 7.911, 13.258], [4.406, 6.244, 7.042], [1.91, 1.123, 5.471], [3.037, 5.492, 7.432], [6.726, 3.792, 5.012], [10.164, 8.204, 6.46], [1.119, 6.348, 9.948], [8.572, 1.017, 11.244], [2.622, 0.701, 12.367], [8.371, 3.676, 11.133], [7.624, 4.59, 7.43], [2.308, 9.481, 10.412], [7.601, 6.846, 14.155], [3.02, 5.843, 17.92], [2.632, 1.455, 9.728], [8.337, 10.475, 7.69], [10.288, 6.881, 9.002], [7.386, 8.302, 8.739], [1.498, 3.772, 8.946], [7.644, 8.409, 11.812], [5.408, 3.419, 7.294], [9.9, 5.67, 7.996], [2.021, 9.678, 12.039], [6.492, 2.47, 13.87], [10.489, 1.35, 7.278], [3.357, 1.663, 5.998], [2.071, 5.531, 11.067], [8.288, 2.269, 6.358], [2.456, 3.888, 11.093], [3.602, 6.19, 11.119], [5.328, 7.365, 12.829], [7.587, 7.7, 10.241], [9.252, 4.658, 5.508], [2.946, 2.609, 7.279], [0.332, 9.541, 5.847], [5.632, 8.114, 16.43], [2.288, 4.052, 7.607], [7.985, 3.82, 6.04], [8.599, 2.178, 8.994], [6.748, 3.773, 11.28], [4.647, 9.438, 7.079], [2.788, 10.401, 9.17], [0.233, 6.815, 5.825], [1.908, 10.267, 7.797], [6.268, 4.406, 8.283], [8.918, 1.454, 7.597], [4.84, 5.424, 5.676], [1.07, 4.564, 13.756], [10.433, 8.205, 8.074], [0.45, 9.554, 12.391], [6.215, 3.77, 9.747], [7.622, 9.087, 7.353], [9.07, 7.044, 10.105], [4.16, 0.255, 6.226], [5.475, 5.844, 8.25], [9.113, 2.316, 10.535], [4.175, 7.852, 6.832], [10.364, 5.351, 6.463], [8.543, 8.26, 6.301], [1.026, 4.237, 6.606], [5.158, 6.342, 11.54], [6.177, 6.932, 10.422], [4.233, 2.712, 5.082], [6.506, 9.236, 14.145], [5.255, 3.833, 5.697], [2.84, 4.27, 20.089], [6.716, 0.799, 23.928], [7.046, 2.575, 19.768], [6.719, 4.298, 23.938], [1.465, 0.797, 23.928], [8.257, 0.794, 20.106], [2.76, 9.539, 23.559], [7.758, 1.413, 14.086], [6.834, 6.1, 19.866], [9.486, 2.546, 22.169], [3.112, 7.769, 16.265], [0.311, 8.068, 16.588], [9.123, 4.621, 16.657], [9.157, 7.798, 23.98], [6.764, 6.045, 21.976], [1.576, 6.553, 16.591], [8.709, 9.659, 18.024], [6.761, 9.548, 21.971], [4.353, 7.559, 18.018], [8.3, 7.393, 19.7], [0.286, 4.402, 20.331], [2.862, 8.69, 12.989], [6.765, 2.555, 21.974], [2.164, 3.386, 13.971], [1.709, 5.977, 19.9], [1.513, 6.043, 21.976], [2.763, 2.542, 23.562], [6.717, 7.8, 23.929], [9.823, 7.973, 18.499], [5.664, 4.248, 20.332], [8.012, 9.545, 23.554], [4.233, 9.541, 22.169], [0.099, 0.796, 22.454], [8.013, 2.544, 23.558], [5.796, 5.906, 18.022], [8.013, 6.045, 23.561], [2.761, 6.04, 23.564], [0.098, 7.795, 22.455], [3.906, 7.792, 23.986], [9.859, 0.856, 18.643], [3.911, 4.291, 23.988], [3.063, 0.234, 15.251], [5.347, 7.793, 22.458], [1.229, 5.511, 15.045], [4.235, 6.043, 22.175], [9.698, 4.118, 18.512], [1.464, 7.792, 23.931], [0.102, 4.296, 22.459], [5.802, 2.519, 18.164], [2.122, 9.535, 19.938], [9.157, 0.793, 23.979], [9.484, 9.547, 22.163], [0.682, 9.644, 18.6], [3.905, 0.787, 23.982], [1.515, 2.552, 21.975], [6.432, 10.391, 17.606], [8.076, 4.441, 19.663], [0.368, 0.96, 20.382], [3.135, 1.691, 13.928], [5.352, 4.295, 22.462], [0.422, 7.714, 20.321], [1.904, 2.424, 19.922], [0.386, 6.032, 18.26], [4.238, 2.545, 22.175], [1.511, 9.544, 21.972], [9.161, 4.294, 23.982], [5.347, 0.793, 22.456], [5.48, 7.636, 20.121], [7.471, 9.03, 16.315], [1.468, 4.295, 23.937], [0.557, 2.617, 18.395], [9.485, 6.046, 22.172], [8.25, 7.379, 17.016], [4.523, 0.912, 17.396], [6.941, 9.773, 19.717], [4.362, 4.17, 18.573], [2.924, 0.78, 20.293], [5.052, 1.973, 14.405], [3.839, 9.661, 18.36], [1.286, 5.574, 12.489], [9.293, 2.563, 15.107], [5.707, 0.843, 20.289], [4.177, 8.781, 14.632], [10.382, 0.83, 16.605], [6.275, 2.571, 12.252], [10.062, 3.912, 13.74], [8.539, 2.412, 18.297], [3.17, 2.316, 18.162], [9.014, 9.466, 14.983], [7.39, 5.657, 15.966], [0.494, 9.908, 15.333], [10.456, 1.152, 14.034], [2.91, 7.673, 19.606], [8.956, 10.256, 12.797]]}, "structure_after_r2SCAN": {"cell_angstrom": [10.5, 10.5, 29.0], "elements": "O O Si O O Si O Si Si O O O Si O O O O O O O O O O Si O O O O O Si Si O Si Si O O O O Si O O O O Si Si O Si Si Si O O Si Si O Si O O O Si O O O Si O Si O O Si O O O Si O O Hf O O O Hf O Hf O O O O O O Hf O O Hf O O O O O Hf O Hf O Hf O Hf O Hf Hf O Hf Hf Hf O Hf O O Hf O O Hf O Hf O Hf O O O O O O O O Hf Hf O Hf O O O O Hf O Hf O O O O Po Po Dy O O O O Po O Dy O O O O O O Dy Po O O Dy", "tags": "1011100100000111101111000110011001011110001000101000001011010010000110101212212112111221121111211222112222122221212121221122122111121112222112121111111111111111111111", "positions_angstrom": [[5.921, 4.982, 12.004], [4.267, 9.809, 8.62], [1.729, 2.757, 10.142], [7.132, 3.766, 14.629], [0.241, 2.433, 10.694], [1.011, 0.326, 6.573], [6.202, 9.382, 6.7], [6.901, 7.944, 13.171], [4.406, 6.244, 7.042], [1.91, 1.123, 5.471], [3.037, 5.492, 7.432], [6.726, 3.792, 5.012], [10.164, 8.204, 6.46], [1.146, 6.363, 9.902], [8.568, 1.066, 11.239], [2.744, 0.622, 12.325], [8.358, 3.711, 11.13], [7.624, 4.59, 7.43], [2.307, 9.447, 10.381], [7.684, 6.904, 14.066], [3.196, 5.913, 17.76], [2.612, 1.448, 9.725], [8.337, 10.475, 7.69], [10.288, 6.881, 9.002], [7.386, 8.302, 8.739], [1.458, 3.759, 8.919], [7.667, 8.447, 11.734], [5.408, 3.419, 7.294], [9.9, 5.67, 7.996], [2.071, 9.628, 12.01], [6.57, 2.469, 13.845], [10.489, 1.35, 7.278], [3.357, 1.663, 5.998], [2.104, 5.548, 11.008], [8.288, 2.269, 6.358], [2.513, 3.908, 11.014], [3.628, 6.217, 11.076], [5.376, 7.389, 12.787], [7.609, 7.686, 10.216], [9.252, 4.658, 5.508], [2.946, 2.609, 7.279], [0.332, 9.541, 5.847], [5.766, 8.159, 16.288], [2.288, 4.052, 7.607], [7.985, 3.82, 6.04], [8.599, 2.178, 8.994], [6.733, 3.767, 11.275], [4.647, 9.438, 7.079], [2.789, 10.398, 9.163], [0.233, 6.815, 5.825], [1.908, 10.267, 7.797], [6.268, 4.406, 8.283], [8.918, 1.454, 7.597], [4.84, 5.424, 5.676], [1.143, 4.534, 13.664], [10.433, 8.205, 8.074], [0.505, 9.541, 12.406], [6.205, 3.764, 9.742], [7.622, 9.087, 7.353], [9.084, 7.026, 10.102], [4.16, 0.255, 6.226], [5.475, 5.844, 8.25], [9.114, 2.358, 10.529], [4.175, 7.852, 6.832], [10.364, 5.351, 6.463], [8.543, 8.26, 6.301], [1.026, 4.237, 6.606], [5.176, 6.336, 11.522], [6.236, 6.87, 10.418], [4.233, 2.712, 5.082], [6.605, 9.3, 14.016], [5.255, 3.833, 5.697], [3.045, 4.318, 19.881], [6.902, 0.846, 23.701], [7.223, 2.615, 19.546], [6.905, 4.346, 23.711], [1.65, 0.844, 23.702], [8.442, 0.825, 19.897], [2.946, 9.587, 23.333], [7.823, 1.416, 14.049], [7.045, 6.143, 19.649], [9.672, 2.594, 21.942], [3.247, 7.84, 16.11], [0.45, 8.074, 16.364], [9.303, 4.608, 16.446], [9.343, 7.846, 23.754], [6.95, 6.093, 21.749], [1.746, 6.593, 16.417], [8.888, 9.685, 17.835], [6.947, 9.596, 21.744], [4.53, 7.606, 17.889], [8.441, 7.527, 19.535], [0.486, 4.439, 20.107], [2.892, 8.617, 12.95], [6.951, 2.602, 21.747], [2.237, 3.344, 13.808], [1.902, 6.017, 19.698], [1.698, 6.09, 21.749], [2.949, 2.59, 23.335], [6.902, 7.847, 23.703], [10.003, 8.011, 18.301], [5.857, 4.295, 20.099], [8.198, 9.593, 23.328], [4.418, 9.589, 21.942], [0.284, 0.844, 22.228], [8.199, 2.592, 23.332], [5.997, 5.931, 17.811], [8.199, 6.093, 23.334], [2.947, 6.088, 23.337], [0.284, 7.843, 22.228], [4.092, 7.84, 23.76], [10.03, 0.879, 18.451], [4.097, 4.338, 23.761], [3.113, 0.267, 15.16], [5.533, 7.84, 22.232], [1.436, 5.43, 14.965], [4.421, 6.09, 21.949], [9.903, 4.152, 18.307], [1.65, 7.84, 23.704], [0.287, 4.343, 22.232], [6.004, 2.573, 17.939], [2.29, 9.614, 19.719], [9.343, 0.84, 23.753], [9.67, 9.594, 21.936], [0.884, 9.684, 18.325], [4.091, 0.835, 23.755], [1.701, 2.6, 21.748], [6.622, 10.432, 17.411], [8.274, 4.508, 19.425], [0.596, 0.953, 20.154], [3.255, 1.696, 13.826], [5.538, 4.342, 22.236], [0.586, 7.763, 20.093], [2.102, 2.478, 19.7], [0.551, 6.068, 18.061], [4.423, 2.593, 21.948], [1.697, 9.591, 21.746], [9.346, 4.341, 23.755], [5.532, 0.84, 22.23], [5.678, 7.702, 19.831], [7.612, 9.034, 16.176], [1.654, 4.343, 23.71], [0.738, 2.646, 18.183], [9.671, 6.093, 21.945], [8.399, 7.382, 16.887], [4.699, 0.938, 17.267], [7.131, 9.797, 19.513], [4.551, 4.221, 18.349], [3.14, 0.845, 20.05], [5.146, 1.95, 14.426], [4.017, 9.686, 18.203], [1.312, 5.575, 12.42], [9.402, 2.535, 15.044], [5.89, 0.895, 20.039], [4.285, 8.852, 14.531], [10.506, 0.93, 16.406], [6.271, 2.548, 12.232], [10.142, 3.908, 13.693], [8.723, 2.45, 18.086], [3.356, 2.386, 17.934], [9.138, 9.506, 14.888], [7.531, 5.652, 15.847], [0.615, 9.948, 15.156], [10.518, 1.16, 13.891], [3.077, 7.726, 19.468], [8.977, 10.257, 12.745]]}, "notes_on_the_results": {"known_limit": "Where our DFT code holds a lanthanide's 4f shell in the core, it uses pslibrary's PAW files with an added f projector. That projector was set by agreement with VASP, so a repeat in VASP isn't wholly independent. "}, "run_times": ["melt and quench of 2 cells with the learned potential PET-MAD, 64 runs (166 atoms): 2,064 to 7,037 s each on 4 vCPUs (AMD EPYC, Intel Xeon).", "r²SCAN relaxation in our DFT code, 128 runs (166 atoms): 518 to 2,985 s each on 16 vCPUs (AMD EPYC, Intel Xeon).", "HSE06 single point in our DFT code, 4 runs (166 atoms): 875 to 1,582 s each on 16 vCPUs (AMD EPYC, Intel Xeon)."]}